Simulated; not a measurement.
{"stack_from_the_bottom_up": "Al3Sc(111) | IrAl(110)", "subject": "The electrical resistance and the adhesion of a clean, sharp join of two conductors, as at the floor of a via in a chip's wiring.", "series": ["Sharp joins with Al3Sc(111) (what changes is the other conductor, and with it the match of the lattices)", "Sharp joins with IrAl(110) (what changes is the other conductor, and with it the match of the lattices)"], "method": {"structure": "Plane-wave PAW r²SCAN in our DFT code, at 0 K, with a smooth cutoff centred on 570 eV and no spin–orbit coupling. The slab has 218 atoms and 148 Å², with vacuum beyond it and a dipole correction. Its crystals share one plane lattice, at which each bulk was relaxed along the normal. Each lead's outer planes keep that bulk's spacing, and the upper ones move as one block. The rest was relaxed with 6 k-points in the plane and 0.2 eV of Gaussian smearing, without spin.", "search": "The learned potentials PET-MAD-XS and PET-MAD proposed forms, in 360 relaxations and short anneals. Those varied each crystal's translation and twin, and the number of each lead's atoms at its face (by whole formula units), which come from or go to its bulk. 2 of 2 independent searches ended within 0.01 J/m² of PET-MAD's lowest. r²SCAN relaxed 7 forms, and the lowest that kept both leads' crystals whole is given, whose start PET-MAD had put 0.24 J/m² over its own. The faces, their terminations and orientation, and the repeat were chosen, and not searched. The interfaces were kept sharp, so mixing and reaction weren't tried.", "resistance": "Landauer transmission at zero bias between two semi-infinite perfect crystals, from plane-wave PAW DFT in our DFT code, in r²SCAN, PBEsol, LAK (the meta-GGA of Lebeda, Aschebrock and Kümmel) and PBEsol+SOC (with spin–orbit coupling), all on one structure. The junction's potential comes from a slab of 418 atoms, with about 15 Å or more of each crystal, k-points that span 38 Å or more, a Gaussian smearing of 0.1 eV and no search for lower electronic states. Each crystal's potential comes from a bulk run of its own. The plane waves fade out smoothly around 570 eV in r²SCAN, 330 eV in PBEsol, 570 eV in LAK and 330 eV in PBEsol+SOC. The conductance per area, G, is averaged over the electrons' energies at 300 K, with the atoms at rest, and is summed over 42 inequivalent k-points in r²SCAN, on a fixed mesh of 10×8. With G₁ and G₂ the perfect crystals' ballistic conductances, the specific resistance is 1/G − (1/G₁ + 1/G₂)/2, a formula that takes the arriving electrons' directions to be randomised. 1 fΩ m² is 10⁻¹⁵ Ω m².", "adhesion": "The work of adhesion parts two materials. A bare lead is left with a perfect, pure face, for which any atoms come from or go to its bulk. Each half keeps the stack's plane lattice, and was shaken and relaxed by r²SCAN, with no search for reconstructions. The energies are single points with 12 k-points and 0.15 eV of smearing, extrapolated to none, each with a search for lower electronic states, which tries other magnetic orders in r²SCAN only. PBEsol and RPBE use r²SCAN's structures, scaled evenly to their own mean volume of the two leads."}, "checks_and_errors": {"resistance": "This method missed its lab check. On sharp joins of 27 pairs of elemental metals, the main method differed from the resistances measured in cold, mostly sputtered multilayers by a factor of 1.8 on average, with 16 too high, and several off by over threefold. A magnet counted by a quarter of the sum of its two spins' resistances. Without the 4 pairs that mix most in those samples the mean factor was 1.6. Where two pairs' measurements differ by over 75%, it ordered them rightly 83% of the time. Through a layer of h-BN it was many orders of magnitude under the one measurement, whose transferred sheet may not have been in clean contact. We found no usable measurement for a conducting liner, a residue or a compound's join. As a second code, SIESTA with TBtrans repeated 88 of our smaller junctions in PBEsol, on the same structures and by the same formula. Of those, 53 had a liner or residue, and 81 were drawn at random. It gave no result on 2 more. It hadn't finished 2 more. Our DFT code's whole resistance differed from SIESTA's by a median 1.9%, and by at most 17%.", "adhesion": "Works of adhesion missed our lab check, on 12 similar pairs, nearly all with Cu. Clean cells at 0 K differed from the measurements, most of which were made hot, by 99% of their size on average (10 too high).", "our_tests_of_these_stacks": "In 12 stacks, longer leads with refined k-points moved the resistance by under 4%, but by 9% through graphene. In eight, denser k-points moved the work by under 1%. Relaxing 4 Å more of each lead moved the work by up to 3%, and the resistance by up to 4% in six joins and by 5, 9 and 21% through three crystalline films. In 12 joins drawn at random, a search of twice the effort from another seed found a form over 0.01 J/m² lower once, by 0.02 J/m². Another orientation can change both values far more. ", "limits": "A real join is often rough, mixed or contaminated. A small repeat has no widely spaced misfit dislocations, and fixes the crystals' orientation and strain."}, "layers_in_r²SCAN": {"lower Al3Sc": {"crystal": "L12", "surface_cells": 5, "principal_strains_in_the_plane_percent": [1.8, 0.8], "strain_along_the_normal_percent": -0.5}, "upper IrAl": {"crystal": "CsCl type", "surface_cells": 12, "principal_strains_in_the_plane_percent": [-0.7, -1.7], "strain_along_the_normal_percent": 0.9, "least_angle_between_its_closest_rows_and_those_of_the_crystal_below_deg": 19}, "atoms_added_to_the_lower_and_the_upper_lead's_perfect_face": [0, -2]}, "resistance": {"by_method": {"r²SCAN": {"specific_resistance_fOhm_m2": 5.26, "conductance_per_fOhm_m2": 0.129, "perfect_crystal's_ballistic_conductance_per_fOhm_m2": {"lower Al3Sc": 0.541, "upper IrAl": 0.319}, "percent_of_channels_reflected": {"lower Al3Sc": 76.1, "upper IrAl": 59.6}, "percent_that_must_reflect_for_want_of_a_channel_at_the_same_wavevector_of_this_cell": {"lower Al3Sc": 41.0, "upper IrAl": 0.0}, "change_in_the_resistance_on_every_other_k_point_percent": 0.5}, "PBEsol": {"specific_resistance_fOhm_m2": 4.75, "conductance_per_fOhm_m2": 0.14, "perfect_crystal's_ballistic_conductance_per_fOhm_m2": {"lower Al3Sc": 0.546, "upper IrAl": 0.337}, "percent_of_channels_reflected": {"lower Al3Sc": 74.4, "upper IrAl": 58.5}, "percent_that_must_reflect_for_want_of_a_channel_at_the_same_wavevector_of_this_cell": {"lower Al3Sc": 39.0, "upper IrAl": 2.0}, "change_in_the_resistance_on_every_other_k_point_percent": -4.0}, "LAK": {"specific_resistance_fOhm_m2": 6.27, "conductance_per_fOhm_m2": 0.1122, "perfect_crystal's_ballistic_conductance_per_fOhm_m2": {"lower Al3Sc": 0.539, "upper IrAl": 0.291}, "percent_of_channels_reflected": {"lower Al3Sc": 79.2, "upper IrAl": 61.4}, "percent_that_must_reflect_for_want_of_a_channel_at_the_same_wavevector_of_this_cell": {"lower Al3Sc": 46.0, "upper IrAl": 0.0}, "change_in_the_resistance_on_every_other_k_point_percent": 0.0}, "PBEsol+SOC": {"specific_resistance_fOhm_m2": 5.31, "conductance_per_fOhm_m2": 0.1278, "perfect_crystal's_ballistic_conductance_per_fOhm_m2": {"lower Al3Sc": 0.546, "upper IrAl": 0.312}, "percent_of_channels_reflected": {"lower Al3Sc": 76.6, "upper IrAl": 59.0}, "percent_that_must_reflect_for_want_of_a_channel_at_the_same_wavevector_of_this_cell": {"lower Al3Sc": 44.0, "upper IrAl": 2.0}, "change_in_the_resistance_on_every_other_k_point_percent": -0.7}}, "range_across_methods_as_percent_of_their_mean": 28.1, "what_it_adds_to_a_via_of_10_by_10_nm_in_r²SCAN_ohm": 52.6, "specific_resistance_if_the_join_scattered_every_electron_at_random_from_r²SCAN's_leads_fOhm_m2": 2.49}, "adhesion": {"lower Al3Sc | upper IrAl": {"work_of_adhesion_J_m2": {"r²SCAN": 2.67, "PBEsol": 2.78, "RPBE": 2.2}, "work_functions_of_the_parted_faces_in_r²SCAN_eV": {"lower half": 4.3, "upper half": 5.08}}}, "other_low_forms": [{"r²SCAN_energy_over_the_given_form_J_m2": 0.009, "atoms_added_to_the_lower_and_the_upper_lead's_perfect_face": [0, 0], "r²SCAN_specific_resistance_fOhm_m2": 5.47}], "with_copper_for_comparison": {"Cu(111) | Al3Sc(111)": {"specific_resistance_fOhm_m2": {"r²SCAN": 1.59, "PBEsol": 1.6, "LAK": 1.6}, "work_of_adhesion_J_m2": {"r²SCAN": 2.57, "PBEsol": 2.73, "RPBE": 1.98}}, "Cu(111) | IrAl(110)": {"specific_resistance_fOhm_m2": {"r²SCAN": 5.2, "PBEsol": 4.75, "LAK": 6.27, "PBEsol+SOC": 5.09}, "work_of_adhesion_J_m2": {"r²SCAN": 3.13, "PBEsol": 3.31, "RPBE": 2.43}}}, "bonds_and_charges_in_r²SCAN": {"lower Al3Sc | upper IrAl": {"about": "The lower Al3Sc's first layer here also takes in atoms from beneath its outermost ones, and the spacing counts from the mean height of them all.", "their_ranges_of_heights_A": [2.33, 0.29], "pairs_of_the_two_materials": {"Al-Al": {"shortest_A": 2.66, "within_2.9_A": {"per_nm2": 7.4, "mean_A": 2.76}}, "Al-Ir": {"shortest_A": 2.48, "within_3.14_A": {"per_nm2": 14.8, "mean_A": 2.66}}, "Sc-Al": {"shortest_A": 2.75, "within_3.19_A": {"per_nm2": 4.0, "mean_A": 2.92}}, "Sc-Ir": {"shortest_A": 2.58, "within_3.43_A": {"per_nm2": 6.1, "mean_A": 2.98}}}, "atoms_at_the_interface": {"lower Al3Sc": {"Al": {"atoms": 15, "mean_bader_charge_e": 0.29}, "Sc": {"atoms": 5, "mean_bader_charge_e": 1.37}}, "upper IrAl": {"Ir": {"atoms": 11, "mean_bader_charge_e": -2.98}, "Al": {"atoms": 11, "mean_bader_charge_e": 2.03}}}}, "the leads' deeper relaxed planes": {"lower Al3Sc": {"Al": {"atoms": 30, "mean_bader_charge_e": -0.44}, "Sc": {"atoms": 10, "mean_bader_charge_e": 1.29}}, "upper IrAl": {"Ir": {"atoms": 24, "mean_bader_charge_e": -2.35}, "Al": {"atoms": 24, "mean_bader_charge_e": 2.33}}}, "net_bader_charge_e_per_nm2": {"lower Al3Sc": 7.6, "upper IrAl": -7.6}}, "notes": ["In DFT's relaxation some atoms moved beyond the bounds that the search had kept, so a layer is partly rebuilt or mixed."], "structure": {"about": "The relaxed slab. Its first 40 atoms and its next 48 are perfect crystal, which the lower and the upper lead continue.", "cell_A": [[10.1901, 0.0, 0.0], [-5.0951, 14.557, 0.0], [0.0, 0.0, 34.0]], "atoms_A": [["Al", 8.494, 0.0, 8.848], ["Al", -1.696, 5.823, 8.848], ["Al", -1.696, 11.646, 8.848], ["Al", 3.399, 2.911, 8.848], ["Al", 3.399, 8.734, 8.848], ["Al", 5.946, 10.19, 8.848], ["Al", 0.851, 1.456, 8.848], ["Al", 0.851, 7.278, 8.848], ["Al", 0.851, 13.101, 8.848], ["Al", 5.946, 4.367, 8.848], ["Al", -4.244, 13.101, 8.848], ["Al", 0.851, 4.367, 8.848], ["Al", 0.851, 10.19, 8.848], ["Al", 5.946, 1.456, 8.848], ["Al", 5.946, 7.278, 8.848], ["Sc", 3.399, 11.646, 8.848], ["Sc", 8.494, 2.911, 8.848], ["Sc", -1.696, 8.734, 8.848], ["Sc", 3.399, 0.0, 8.848], ["Sc", 3.399, 5.823, 8.848], ["Al", 6.796, 2.911, 6.5], ["Al", 6.796, 8.734, 6.5], ["Al", 1.701, 0.0, 6.5], ["Al", 1.701, 5.823, 6.5], ["Al", 1.701, 11.646, 6.5], ["Al", 4.248, 13.101, 6.5], ["Al", -0.847, 4.367, 6.5], ["Al", -0.847, 10.19, 6.5], ["Al", 4.248, 1.456, 6.5], ["Al", 4.248, 7.278, 6.5], ["Al", 9.344, 1.456, 6.5], ["Al", -0.847, 7.278, 6.5], ["Al", -0.847, 13.101, 6.5], ["Al", 4.248, 4.367, 6.5], ["Al", 4.248, 10.19, 6.5], ["Sc", 6.796, 0.0, 6.5], ["Sc", 6.796, 5.823, 6.5], ["Sc", -3.394, 11.646, 6.5], ["Sc", 1.701, 2.911, 6.5], ["Sc", 1.701, 8.734, 6.5], ["Ir", 8.518, 2.62, 24.688], ["Ir", 1.725, 0.194, 24.688], ["Ir", 0.026, 12.325, 24.688], ["Ir", 3.423, 9.899, 24.688], ["Ir", 6.82, 7.472, 24.688], ["Ir", 0.026, 5.046, 24.688], ["Ir", 3.423, 2.62, 24.688], ["Ir", 6.82, 0.194, 24.688], ["Ir", 5.121, 12.325, 24.688], ["Ir", -1.672, 9.899, 24.688], ["Ir", 1.725, 7.472, 24.688], ["Ir", 5.121, 5.046, 24.688], ["Al", 9.367, 0.194, 24.688], ["Al", -2.521, 12.325, 24.688], ["Al", 0.875, 9.899, 24.688], ["Al", 4.272, 7.472, 24.688], ["Al", 7.669, 5.046, 24.688], ["Al", 0.875, 2.62, 24.688], ["Al", 4.272, 0.194, 24.688], ["Al", 2.574, 12.325, 24.688], ["Al", 5.97, 9.899, 24.688], ["Al", -0.823, 7.472, 24.688], ["Al", 2.574, 5.046, 24.688], ["Al", 5.97, 2.62, 24.688], ["Ir", 0.026, 1.407, 26.825], ["Ir", -1.672, 13.538, 26.825], ["Ir", 1.725, 11.112, 26.825], ["Ir", 5.121, 8.685, 26.825], ["Ir", -1.672, 6.259, 26.825], ["Ir", 1.725, 3.833, 26.825], ["Ir", 5.121, 1.407, 26.825], ["Ir", 3.423, 13.538, 26.825], ["Ir", -3.37, 11.112, 26.825], ["Ir", 0.026, 8.685, 26.825], ["Ir", 3.423, 6.259, 26.825], ["Ir", 6.82, 3.833, 26.825], ["Al", -4.22, 13.538, 26.825], ["Al", -0.823, 11.112, 26.825], ["Al", 2.574, 8.685, 26.825], ["Al", 5.97, 6.259, 26.825], ["Al", -0.823, 3.833, 26.825], ["Al", 2.574, 1.407, 26.825], ["Al", 0.875, 13.538, 26.825], ["Al", 4.272, 11.112, 26.825], ["Al", -2.521, 8.685, 26.825], ["Al", 0.875, 6.259, 26.825], ["Al", 4.272, 3.833, 26.825], ["Al", 7.669, 1.407, 26.825], ["Al", -1.649, 5.785, 15.908], ["Al", -2.067, 11.817, 16.044], ["Al", 3.35, 2.905, 16.041], ["Al", 3.532, 8.722, 15.803], ["Al", 8.65, 0.044, 16.072], ["Al", 0.935, 1.543, 15.884], ["Al", 0.82, 7.36, 15.91], ["Al", 0.61, 12.753, 15.807], ["Al", 5.988, 4.377, 15.944], ["Al", 5.872, 10.108, 16.076], ["Al", 0.827, 4.419, 15.897], ["Al", 0.849, 10.052, 16.095], ["Al", 6.054, 1.402, 15.964], ["Al", 5.937, 7.347, 15.808], ["Al", -4.207, 13.508, 18.129], ["Sc", 8.499, 2.872, 15.834], ["Sc", -1.714, 8.767, 15.892], ["Sc", 3.512, 0.064, 15.838], ["Sc", 3.411, 5.806, 15.905], ["Sc", 3.312, 11.703, 15.901], ["Al", 6.829, 8.751, 13.557], ["Al", -3.416, 14.541, 13.589], ["Al", 1.719, 5.823, 13.571], ["Al", 1.704, 11.619, 13.543], ["Al", 6.777, 2.898, 13.584], ["Al", -0.848, 4.36, 13.556], ["Al", -0.841, 10.245, 13.649], ["Al", 4.291, 1.473, 13.552], ["Al", 4.254, 7.261, 13.546], ["Al", 4.271, 13.134, 13.606], ["Al", -0.825, 7.283, 13.608], ["Al", -0.937, 13.101, 13.535], ["Al", 4.264, 4.361, 13.568], ["Al", 4.246, 10.244, 13.572], ["Al", 9.36, 1.451, 13.556], ["Sc", 6.804, 5.826, 13.544], ["Sc", -3.434, 11.636, 13.539], ["Sc", 1.728, 2.911, 13.551], ["Sc", 1.723, 8.752, 13.565], ["Sc", 1.701, 14.505, 13.656], ["Al", 5.085, 11.654, 11.203], ["Al", 0.007, 2.914, 11.201], ["Al", -0.006, 8.736, 11.221], ["Al", 5.107, -0.006, 11.214], ["Al", 5.102, 5.826, 11.195], ["Al", -2.541, 7.283, 11.198], ["Al", -2.561, 13.099, 11.2], ["Al", 2.56, 4.371, 11.205], ["Al", 2.547, 10.194, 11.196], ["Al", 7.637, 1.44, 11.22], ["Al", -2.547, 10.187, 11.199], ["Al", 2.556, 1.446, 11.21], ["Al", 2.558, 7.285, 11.199], ["Al", 2.543, 13.097, 11.226], ["Al", 7.651, 4.367, 11.206], ["Sc", 5.102, 8.748, 11.232], ["Sc", 0.0, 0.006, 11.229], ["Sc", 0.008, 5.826, 11.248], ["Sc", -0.015, 11.636, 11.249], ["Sc", 5.106, 2.915, 11.229], ["Ir", 3.43, 6.339, 18.426], ["Ir", 6.865, 3.823, 18.258], ["Ir", -0.046, 1.377, 18.166], ["Ir", -1.666, 13.48, 18.22], ["Ir", 1.776, 11.124, 18.209], ["Ir", -1.728, 6.35, 18.324], ["Ir", 1.771, 3.82, 18.187], ["Ir", 5.038, 1.438, 18.232], ["Ir", 3.463, 13.465, 18.283], ["Ir", -3.315, 11.071, 18.207], ["Ir", 0.03, 8.656, 18.199], ["Al", 4.324, 3.927, 18.31], ["Al", 7.618, 1.377, 18.278], ["Al", -0.762, 11.056, 18.289], ["Al", 2.588, 8.685, 18.36], ["Al", 5.925, 6.244, 18.333], ["Al", -0.788, 3.908, 18.318], ["Al", 2.512, 1.366, 18.276], ["Al", 0.903, 13.596, 18.328], ["Al", 4.372, 10.997, 18.392], ["Al", -2.717, 8.665, 18.451], ["Al", 0.879, 6.224, 18.316], ["Ir", 5.119, 5.053, 20.48], ["Ir", 8.525, 2.606, 20.432], ["Ir", 1.718, 0.171, 20.399], ["Ir", 0.038, 12.317, 20.436], ["Ir", 3.412, 9.92, 20.467], ["Ir", 6.815, 7.47, 20.517], ["Ir", 0.022, 5.049, 20.445], ["Ir", 3.412, 2.616, 20.42], ["Ir", 6.82, 0.201, 20.445], ["Ir", 5.153, 12.314, 20.439], ["Ir", -1.661, 9.901, 20.455], ["Ir", 1.71, 7.484, 20.482], ["Al", 5.962, 2.63, 20.365], ["Al", 9.375, 0.178, 20.363], ["Al", -2.51, 12.313, 20.375], ["Al", 0.875, 9.895, 20.377], ["Al", 4.324, 7.569, 20.353], ["Al", 7.661, 5.044, 20.392], ["Al", 0.872, 2.609, 20.328], ["Al", 4.266, 0.187, 20.366], ["Al", 2.578, 12.325, 20.411], ["Al", 5.95, 9.867, 20.365], ["Al", -0.815, 7.489, 20.414], ["Al", 2.561, 5.035, 20.392], ["Ir", 6.819, 3.825, 22.549], ["Ir", 0.033, 1.399, 22.532], ["Ir", -1.674, 13.541, 22.538], ["Ir", 1.719, 11.12, 22.568], ["Ir", 5.115, 8.694, 22.568], ["Ir", -1.66, 6.244, 22.572], ["Ir", 1.718, 3.827, 22.54], ["Ir", 5.119, 1.406, 22.541], ["Ir", 3.43, 13.542, 22.544], ["Ir", -3.364, 11.11, 22.548], ["Ir", 0.021, 8.693, 22.563], ["Ir", 3.424, 6.261, 22.554], ["Al", 7.673, 1.41, 22.573], ["Al", -4.214, 13.535, 22.569], ["Al", -0.82, 11.118, 22.577], ["Al", 2.569, 8.688, 22.585], ["Al", 5.969, 6.255, 22.6], ["Al", -0.824, 3.822, 22.57], ["Al", 2.572, 1.405, 22.552], ["Al", 0.874, 13.538, 22.573], ["Al", 4.276, 11.119, 22.577], ["Al", -2.518, 8.685, 22.59], ["Al", 0.879, 6.26, 22.585], ["Al", 4.263, 3.826, 22.572]]}, "run_times": ["r²SCAN relaxation of a bulk crystal, in our DFT code, 2 runs (2 to 4 atoms): 9 to 14 s each on 16 vCPUs (AMD EPYC).", "r²SCAN relaxation of the bulk crystals on their common plane lattice, in our DFT code (4 atoms): 95 s on 16 vCPUs (Intel Xeon).", "search for the stack's forms with the learned potentials PET-MAD-XS and PET-MAD, 2 runs (220 atoms): 1,024 to 1,027 s each on 16 vCPUs (AMD EPYC).", "r²SCAN relaxation of the stack, in our DFT code, 7 runs (216 to 220 atoms): 253 to 6,809 s each on 32 vCPUs (AMD EPYC, AMD EPYC 9755, Intel Xeon).", "r²SCAN single point of a strained bulk crystal, in our DFT code, 2 runs (2 to 4 atoms): 126 to 307 s each on 16 vCPUs (AMD EPYC, Intel Xeon).", "r²SCAN single point, in our DFT code, 3 runs (120 to 220 atoms): 59 to 108 s each on one H100.", "r²SCAN relaxation of one of the parted halves, in our DFT code (100 atoms): 133 s on 16 vCPUs (Intel Xeon 6975P-C).", "r²SCAN single point, in our DFT code (100 atoms): 3,194 s on 16 vCPUs (Intel Xeon).", "PBEsol relaxation of a bulk crystal, in our DFT code, 2 runs (2 to 4 atoms): 19 to 21 s each on 16 vCPUs (AMD EPYC, Intel Xeon).", "PBEsol single point, in our DFT code (100 atoms): 1,134 s on 16 vCPUs (Intel Xeon).", "RPBE relaxation of a bulk crystal, in our DFT code, 2 runs (2 to 4 atoms): 15 to 18 s each on 16 vCPUs (AMD EPYC).", "RPBE single point, in our DFT code (100 atoms): 1,202 s on 16 vCPUs (Intel Xeon).", "r²SCAN relaxation of one of the parted halves, in our DFT code (120 atoms): 80 s on 32 vCPUs (AMD EPYC).", "PBEsol single point, in our DFT code, 2 runs (120 to 218 atoms): 32 to 52 s each on one H100.", "RPBE single point, in our DFT code, 2 runs (120 to 218 atoms): 32 to 68 s each on one H100.", "PBEsol single point of a strained bulk crystal, in our DFT code (2 atoms): 102 s on 16 vCPUs (Intel Xeon).", "RPBE single point of a strained bulk crystal, in our DFT code (2 atoms): 159 s on 16 vCPUs (Intel Xeon).", "r²SCAN transmission in our DFT code, 2 runs (418 to 420 atoms): 693 to 704 s each on one H100.", "PBEsol transmission in our DFT code (418 atoms): 182 s on one H100.", "LAK transmission in our DFT code (418 atoms): 717 s on one H100.", "PBEsol+SOC transmission in our DFT code (418 atoms): 1,276 s on one H100."]}